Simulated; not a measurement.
{"formula": "NiCu3", "space_group": "Pm-3m", "property": "dilute substitutional solute", "of": {"solute": "Al"}, "method": {"name": "r²SCAN supercell, relaxed in a fixed cell and corrected for its strain", "program": "dft", "known_error": "In pure non-magnetic metals, plain r²SCAN missed 22 measured heats of solution by 0.13 eV on average and up to 0.5, 32 changes of volume by 0.6 Å³ and up to 3.8, with transition metals' the worst, and 18 bindings with a vacancy by 0.07 eV and up to 0.2, and all three heats at saturation were 0.3 to 0.7 eV too high; no compound was checked."}, "notes": ["One atom of Al took the place of one of Cu or Ni in a supercell of 64 atoms that repeats every 10.0 Å, and the atoms were relaxed in the fixed cell. Each of two unlike sites was calculated.", "No site between the atoms was calculated. Each relaxation kept its starting symmetry, so a lower form with less would have been missed. Zero-point motion and the entropy of vibrations are left out."], "structure": {"cell": {"a": 3.544}, "sites": [["Ni", "1a", 0, 0, 0], ["Cu", "3c", 0, 0.5, 0.5]], "relaxed_in": "r²SCAN", "starting_structure": "an ordered model of a disordered alloy, made by putting other elements into a structure from the Materials Project or the Crystallography Open Database and relaxing it with the learned potential PET-OMat"}, "values": {"replaces": "Cu", "heat_of_solution_from_its_element_eV": -1.59, "chemical_potential_of_the_replaced_atom_for_that_heat_from_its_element_eV": 0.0, "heat_of_solution_at_saturation_eV": 0.11, "change_of_volume_Å3_per_solute_atom": 1.9}, "ground_state": {"method": "r²SCAN", "program": "dft", "energy_above_hull_meV_per_atom": 32, "magnetic_order": "none"}, "notes_on_the_results": {"notes": ["Its heat of solution on Cu is −1.59 eV, counted from fcc Al (space group Fm-3m), so dissolving it gives off heat. That is for the growth of the host that favours the solute most, with a chemical potential, counted from the element at 0 K, of 0.00 eV for Cu, in equilibrium with elemental Ni. It would be −1.23 eV on Ni, in the growth that favours each. At saturation the heat on Cu is 0.11 eV, with chemical potentials, counted from the elements at 0 K, of −1.70 eV for Al and 0.00 eV for Cu, in equilibrium with elemental Cu and solid Ni₃Al from the Materials Project. The higher that is, the less dissolves. The host lies 32 meV per atom above its competing phases, which set the chemical potentials. Its own atoms' are on average that much higher, and one element's may be several times that, which would shift the heats.", "Relaxing moves the nearest atoms: 4 Ni by 0.03 Å inwards on average; 8 Cu by 0.03 Å outwards on average. By the cell's stress and the host's bulk modulus, each atom of Al would swell the crystal by 1.9 Å³, or 17% of a mean atom's volume. No moment was put on the solute.", "The remaining notes are on the crystal's structure and ground state.", "Another structure of this formula, one built by analogy with a form of PdCu₃, in space group P4/mmm, lies 6 meV per atom below the crystal."]}, "run_times": {"this_property": ["Choice of a supercell: 2 s on 16 vCPUs (AMD EPYC).", "r²SCAN single point, 3 runs (4 atoms, 3,456 k-points): 5 to 6 s each on 4 vCPUs (AMD EPYC), summing to 17 s.", "r²SCAN single point, 4 runs (64 atoms): from 32 s (3×3×3 k-mesh, spin-polarised) to 96 s (6×6×6 k-mesh) on 16 vCPUs (AMD EPYC), summing to 3.9 min.", "r²SCAN relaxation in a fixed cell, 4 runs (64 atoms, 3×3×3 k-mesh, 4 steps): 23 to 39 s each on 16 vCPUs (AMD EPYC), summing to 2.0 min.", "Together these used 96 vCPU-minutes.", "Its runs, timed or not, include those on the perfect crystal, but not any shared ones behind its elements' energies and its competing phases."]}}